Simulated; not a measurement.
{"formula": "CaGa4S7", "space_group": "Pmn2_1", "property": "relaxed structure and formation energy", "method": {"name": "r²SCAN", "program": "dft", "known_error": "On compounds other than oxides and halides in our tests, it missed measured formation enthalpies by 0.06 eV per atom and volumes by 1.6% on average. Its competing phases and elements may have used any of our builds. Put on one zero, their energies agreed within 0.13 meV per atom in nine of ten, but about one magnetic run in fifty ended in another state."}, "notes": ["The hull is built from a list of measured and predicted phases of these elements, in the same method. Most of those were relaxed by a learned potential and then loosely by DFT, which in a few left the potential's cell as it was.", "A label such as Ga1 counts that element's sites, in the structure's order.", "The formation energy is relative to fcc Ca, α-Ga and orthorhombic S₈.", "Our list of phases has no other structure of this formula, so none was compared.", "The gap in r²SCAN is typically 20 to 30% too narrow, by our tests."], "caution": "Some of these results are doubtful; see the notes after them.", "values": {"formation_energy_eV_per_atom": -1.058, "energy_above_hull_meV_per_atom": 50, "cohesive_energy_eV_per_atom": 3.9, "band_gap_eV": 3.18, "gap_is_direct": true, "least_direct_gap_eV": 3.18, "density_g_per_cm3": 3.15, "volume_Å3_per_atom": 23.87, "magnetic_order": "none", "dimensions_of_bonding": 3, "is_polar": true, "nearest_neighbours_Å": {"Ga–S": 2.24, "Ca–S": 2.76}, "neighbours": {"Ca": "5 S (1 at 2.76, 2 at 2.95 and 2 at 2.97 Å)", "Ga1 and Ga2": "4 S at 2.24 to 2.34 Å [GaS₄ tetrahedron, angles 102 to 128°]", "S1, S2 and S3": "2 Ga at 2.24 to 2.28 Å (107 to 111° apart) and 1 Ca at 2.76 to 2.97 Å", "S4": "3 Ga (1 at 2.31, 1 at 2.32 and 1 at 2.34 Å)"}, "shortest_distances_of_other_pairs_Å": {"Ca–Ga": 3.52, "Ga–Ga": 3.61}, "lowest_mixture_of_other_formulas": [{"formula": "CaGa2S4", "space_group": "Fddd", "share_of_atoms": 0.583, "formation_energy_eV_per_atom": -1.319, "structure_is_from": "the Materials Project"}, {"formula": "Ga2S3", "space_group": "Cc", "share_of_atoms": 0.417, "formation_energy_eV_per_atom": -0.813, "structure_is_from": "the Materials Project"}], "energy_above_that_mixture_meV_per_atom": 50}, "structure": {"cell": {"a": 15.045, "b": 6.263, "c": 6.08}, "sites": [["Ca", "2a", 0, 0.0804, 0], ["Ga", "4b", 0.1208, 0.6514, 0.2266], ["Ga", "4b", 0.2508, 0.1665, 0.2379], ["S", "2a", 0, 0.8195, 0.3668], ["S", "4b", 0.1167, 0.3032, 0.3202], ["S", "4b", 0.1158, 0.7248, -0.1399], ["S", "4b", 0.2511, 0.187, -0.1459]], "relaxed_in": "r²SCAN", "before_relaxation": {"source": "a guess, made by putting other elements into a known structure and scaling its cell", "space_group": "Pmn2_1", "cell": {"a": 14.499, "b": 6.12, "c": 5.826}, "sites": [["Ca", "2a", 0, 0.1691, 0], ["Ga", "4b", 0.1196, 0.6729, 0.3976], ["Ga", "4b", 0.2484, 0.188, 0.4143], ["S", "2a", 0, 0.8657, 0.5157], ["S", "4b", 0.114, 0.3261, 0.5062], ["S", "4b", 0.1155, 0.6905, 0.0152], ["S", "4b", 0.2461, 0.1712, 0.0204]]}}, "notes_on_the_results": {"notes": ["DFT reaches this structure both by itself and after a learned potential has taken the relaxation's first steps. No distortion of lower symmetry was looked for, except any that an order of spins or orbitals brings, so the crystal may be unstable against one.", "The crystal's relaxation moved far from the starting structure.", "Through its 5 S, Ca shares edges with 2 Ga, and corners with 6 Ga. Through its 4 S, Ga1 shares an edge with 1 Ca, and corners with 1 Ca and 5 Ga (Ga–S–Ga 107 to 111°). Through its 4 S, Ga2 shares corners with 2 Ca and 6 Ga (Ga–S–Ga 105 to 111°).", "The relaxed crystal is itself among the listed phases, one built by analogy with a form of BaGa₄S₇.", "No moments survive from a start with parallel spins.", "The band gap is direct, at Γ. The valence bands are as high at the zone-boundary point k = (0, 0.5, 0), to within 0.01 eV. Here k is in the reciprocal axes of the conventional cell."]}, "run_times": {"relaxation_and_ground_state": ["The learned potential PET-MAD, first guess at the structure, which DFT may not use (24 atoms): 13 s on 4 vCPUs (Intel Xeon).", "r²SCAN single point, 2 runs (24 atoms, 18 k-points, spin-polarised): 40 to 56 s each on 4 vCPUs (Intel Xeon).", "r²SCAN single point (24 atoms, 72 k-points): 10 s on 16 vCPUs (AMD EPYC).", "r²SCAN relaxation, 2 runs (24 atoms, 18 k-points): 12 s (5 steps) and 12 s (9 steps) on 16 vCPUs (AMD EPYC).", "r²SCAN single point with band energies, 2 runs (24 atoms, 18 k-points): 11 s (bands at 15 k-points) and 17 s (bands at 49 k-points) on 16 vCPUs.", "Together these used 24 vCPU-minutes."]}}